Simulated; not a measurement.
{"film": "amorphous In–Ga oxide (In:Ga = 1:2)", "defect": "an oxygen vacancy", "method": "Plane-wave PAW DFT in VASP 6.6.1, with the potentials In_d, Ga_d_GW, Zn, O and H, at 450 eV, in a periodic amorphous cell of about 72 metal atoms, made self-consistent at the one k-point (¼, ¼, ¼). Each run begins with a rough one in PBEsol, which in a charged cell gives a BRMIX warning, as it starts from neutral atoms. Every run is a single point at a structure that r²SCAN relaxed in our DFT code, in a cell that a learned potential had quenched. A defect's structure is a minimum from a search about one site. It needn't be the lowest there, nor its charge the stable one. The cell has one defect for about 100 O, and a uniform background cancels any charge. Its O are matched to the perfect film's by the least movement, which also names any vacant site, and a distance from the defect is from the nearest of that site and its H. r²SCAN and LAK are meta-GGAs, and HSE06 is a screened hybrid. A quadrupole coupling, as NMR sees it, is C_Q = eQV_zz/h, where V_zz is the largest principal value in size of the electric field gradient at the nucleus, with the atoms at rest and no spin. η is that tensor's asymmetry, from 0 to 1, and near 1 the sign of C_Q means little. Q is 2.85783 for ²H, −25.58 for ¹⁷O, 772 for ¹¹⁵In, 107 for ⁷¹Ga and 122 for ⁶⁷Zn, in mb (Pyykkö, Mol. Phys. 116, 1328, 2018), the last good to 8%. The cores are frozen, so their polarisation is left out. The atoms described are any H, any hydroxyl's O, the nearest metal to any H on metal and, where electrons are trapped, the nearby metal or pair of metals whose spheres gain most s electrons in r²SCAN. Beside an H, those must also match the metals that hold the electrons in our DFT code. If that leaves no O or no metal, the most changed one is added, which is that within 4 Å whose 1s level the defect moves most, up or down. In, Ga and Zn count as bonded to O within 2.65, 2.35 and 2.5 Å, and to H within 2.45, 2.2 and 2.25, and H to O within 1.3.", "film's_making": "The film is modelled by 8 cubic, periodic and stoichiometric cells of 180 atoms, with no surface and no hydrogen of their own. A learned potential cooled each from a melt, at 10 K/ps from 1,900 to 700 K, at no pressure. r²SCAN relaxed the cells to zero pressure, though a cube keeps a shear stress of about 1 GPa, and aged them: it put a vacancy (neutral, and +2) or a proton at each O, or a hydride beside each metal atom, relaxed, undid that and relaxed again, and kept any form that was over 0.04 eV lower with no O–O or metal–metal bond. A wider search can still find lower ones. A sputtered or ALD film isn't made so, and its structure may differ.", "known_errors": "Against PySCF's r²SCAN with all electrons in 11 small molecules, the gradients at In, Ga and Zn were on average 10 to 12% too small with the usual potentials, and 2 to 4% with semicore ones, which free the next s and p shells. With either they were about 4% too small at O, and 3% too large at H. In four cells of amorphous InGaZnO₄, semicore potentials raised In's by 10%, Ga's by 9% and Zn's by 4%. No value here is corrected for that. In five defects' cells with the usual potentials, a cutoff of 600 eV or four k-points moved an element's in r²SCAN by under 1% on average. No larger cell was tried, and no second code has repeated a film.", "lab_check": "Against seven measured couplings of Zn, Ga and O in crystalline oxides and hydroxides, r²SCAN's median miss was 20%, which misses our bar of 15%, LAK's 20% and HSE06's 18%. r²SCAN's were 20 to 26% too small at three Ga, 43% at the one Zn, and up to 17% too large at three O. With semicore potentials, which we tried afterwards, its median miss was 18%. We found none at In or H, or in a film.", "series": "Quadrupole couplings: oxygen vacancies in amorphous In–Ga oxide (In:Ga = 1:2)", "cell": {"name": "cell 3, site 121", "atoms_with_no_defect": "In24 Ga48 O108", "side_Å": 12.97, "film's_density_g/cm³": 5.82}, "charge": "0", "metals_about_the_vacant_site_in_the_perfect_film": "InGa2", "atoms_within_4_Å_of_the_defect_or_described_below,_by_their_numbers_in_this_cell,_xyz_in_Å": "the vacant site: 0.00 0.00 0.00; Ga 48: -0.22 0.49 1.50; In 18: 1.58 -0.41 -0.32; Ga 50: -1.07 0.79 -1.31; O 137: -1.35 -1.02 -1.25; O 164: 0.60 0.90 -2.30; O 135: -1.73 1.88 0.07; O 94: 1.33 -2.06 0.96; O 123: -2.01 -0.22 1.81; O 112: 0.32 2.28 1.79; Ga 51: -2.61 -1.44 0.30; O 114: 2.73 1.21 0.48; O 170: 0.63 -0.18 3.10; O 144: 2.16 -1.37 -2.13; Ga 34: 0.26 -3.34 0.15; O 166: -1.48 -2.98 0.88; Ga 38: 1.15 -0.59 -3.45; O 84: -2.24 1.54 -2.54; Ga 28: -3.29 1.27 1.22; O 91: -3.83 -0.01 -0.12; In 16: 2.12 3.15 0.80; Ga 47: -1.49 -2.33 -2.73; Ga 44: 1.77 2.31 -2.59", "nuclei": [{"nucleus": "¹⁷O of atom 84", "is": "the most changed O within 4 Å", "neighbours_(and_how_many_O_each_metal_has)": "Ga at 1.86 Å (4 O), Ga at 1.86 Å (4 O), In at 2.19 Å (5 O)", "from_the_defect_Å": 3.72, "in_the_perfect_film": "Ga at 1.91 Å (5 O), Ga at 2.00 Å (5 O), In at 2.10 Å (5 O)", "moved_from_there_Å": 0.3, "in_the_perfect_film_in_r²SCAN": {"C_Q_MHz": 3.38, "η": 0.22}, "C_Q_MHz": {"r²SCAN": 4.95, "LAK": 4.65, "HSE06": 5.13}, "η": {"r²SCAN": 0.58, "LAK": 0.6, "HSE06": 0.58}}, {"nucleus": "⁷¹Ga of atom 48", "is": "a metal with a share of the trapped electrons", "neighbours": "O at 1.89, 1.93 and 1.95 Å; nearest metal In at 2.71 Å", "from_the_defect_Å": 1.59, "in_the_perfect_film": "O at 1.82, 1.86, 1.88 and 1.89 Å; nearest metal Ga at 3.06 Å", "moved_from_there_Å": 0.27, "s_electrons_gained_in_r²SCAN": 0.1, "in_the_perfect_film_in_r²SCAN": {"C_Q_MHz": 20.2, "η": 0.27}, "C_Q_MHz": {"r²SCAN": 14.8, "LAK": 16.0, "HSE06": 15.3}, "η": {"r²SCAN": 0.23, "LAK": 0.39, "HSE06": 0.26}}, {"nucleus": "¹¹⁵In of atom 18", "is": "a metal with a share of the trapped electrons", "neighbours": "O at 2.11, 2.13, 2.15, 2.56 and 2.64 Å; nearest metal Ga at 2.71 Å", "from_the_defect_Å": 1.66, "in_the_perfect_film": "O at 2.06, 2.08, 2.09, 2.12 and 2.32 Å; nearest metal Ga at 3.07 Å", "moved_from_there_Å": 0.43, "s_electrons_gained_in_r²SCAN": 0.1, "in_the_perfect_film_in_r²SCAN": {"C_Q_MHz": -130, "η": 0.89}, "C_Q_MHz": {"r²SCAN": 218, "LAK": 217, "HSE06": 225}, "η": {"r²SCAN": 0.72, "LAK": 0.81, "HSE06": 0.79}}], "other_atoms_within_4_Å": {"columns": "the atom (and its neighbours), its distance from the defect in Å, C_Q in MHz in the perfect film in r²SCAN, the same here in r²SCAN, LAK and HSE06, and η here in r²SCAN", "rows": ["Ga 50 (4 O, was 5 O) 1.86 26.3 -15.7 -15.8 -16.3 0.80", "O 137 (Ga3) 2.10 4.39 4.78 4.53 4.97 0.40", "O 164 (InGa3, was Ga3) 2.55 4.86 4.84 4.60 5.02 0.19", "O 135 (InGa2) 2.56 3.77 4.73 4.47 4.82 0.67", "O 94 (In2Ga) 2.63 6.11 5.58 5.25 5.78 0.66", "O 123 (Ga4) 2.71 -2.98 -2.52 2.36 -2.59 0.96", "O 112 (InGa2) 2.92 5.44 5.37 5.05 5.60 0.21", "Ga 51 (6 O, was 5 O) 2.99 25.9 19.5 19.9 20.0 0.28", "O 114 (In2Ga) 3.03 4.34 4.21 3.84 4.43 0.24", "O 170 (InGa2) 3.17 6.18 6.21 5.82 6.46 0.37", "O 144 (InGa2) 3.32 5.30 5.34 4.99 5.60 0.06", "Ga 34 (5 O) 3.36 10.6 11.7 11.9 12.1 0.59", "O 166 (InGa3) 3.44 3.17 2.07 1.94 2.17 0.24", "Ga 38 (4 O) 3.68 -14.4 21.0 21.0 21.7 0.64", "Ga 28 (6 O) 3.73 8.7 6.7 6.7 7.0 0.81", "O 91 (InGa2) 3.83 -5.02 5.23 4.88 5.44 0.83", "In 16 (6 O) 3.88 -262 -254 -253 -267 0.59", "Ga 47 (5 O) 3.89 -9.8 -9.9 -10.0 -10.1 0.93", "Ga 44 (4 O) 3.89 17.5 -15.5 -15.5 -16.2 0.96"]}, "run_times": ["r²SCAN ground state, with core levels and field gradients, in VASP, 2 runs (179 to 180 atoms): 580 to 1,068 s each on 16 vCPUs (AMD EPYC, Intel Xeon).", "LAK ground state, with core levels and field gradients, in VASP (179 atoms): 952 s on 16 vCPUs (AMD EPYC).", "HSE06 ground state, with core levels and field gradients, in VASP (179 atoms): 3,261 s on 16 vCPUs (Intel Xeon)."]}